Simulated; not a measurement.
{"material": "amorphous SiO₂/largely crystalline HfO₂ with an oxide layer of 75% Ac and 25% Eu", "family": "dipole layers between amorphous silica and largely crystalline hafnia", "design": {"dopant": "Eu", "codopant": "Ac", "share": 75}, "added_cations_1e14_per_cm2": {"Ac": 5.44, "Eu": 1.81}, "method": "Learned potentials made this structure. NEP89 quenched the two films, and PET-MAD relaxed them, and then, with every mass set to 25 u, melted the middle of the stack at 5000 K, held it at 3200 K for 4.5 ps, cooled it to 1400 K in 9 ps and then to 100 K, and relaxed it. r²SCAN in VASP at 420 eV (PAW, Γ point, dipole correction) then relaxed it for up to 12 steps, towards 0.12 eV/Å. Atoms tagged 0 stayed where the potentials put them, and those tagged 2 moved as one body. A threshold shift is the vacuum step of a blank, which is the same stack with a layer of HfO₂, less this stack's. The learned potential is poor for open 4f shells, so it melted Y in place of Eu, and only the DFT relaxation tells the two apart. There Eu is trivalent, with its 4f electrons held in the core, so their levels are left out of the gap. Our DFT code has no PAW file of Eu, Gd or Yb with 4f in the core, so VASP calculated these cells. The undoped ones are our DFT code's.", "check_against_measurements": "This method missed its check: for six elements, differences between mean shifts were 0.32 V off, where 0.25 was allowed and predicting no change gives 0.44. That supports a large change's direction, and not its size. The other quantities are unchecked. No measured shift was compared for Ac. No measured shift was compared for Eu.", "limits": "There is no silicon channel, gate metal or fixed charge, and the layer was put at the interface by hand. The potentials have no explicit long-range electrostatics. PET-MAD's energies favour large dipoles more than r²SCAN's do, so it probably exaggerates differences between layers. The slab's free faces can set its gap. The melt's height is fixed by an assumed volume for each oxide, which the added thickness mostly repeats.", "note": "This is one small glass. Its step scatters from glass to glass by 0.6 to 1.2 V, depending on the layer, so only the mean of many is a prediction. A state's shares are of its weight inside VASP's PAW spheres, and another division would give other shares.", "zero_of_the_shifts": "The blank only adds HfO₂ to HfO₂, which should shift nothing, yet its vacuum step lies 0.26 ± 0.05 V from that of the stack with no layer, for an unknown cause. So the zero of these shifts is unsure by about that much, and those from the blank were mostly more negative than the measured ones.", "threshold_shift_of_all_cells_V": {"mean": -0.591, "standard_error": 0.068, "cells": 127, "mean_from_the_stack_with_no_layer": -0.326}, "r2SCAN": {"vacuum_step_hafnia_less_silica_eV": -1.312, "slab_gap_eV": 3.874, "highest_filled_state_shares": {"Si": 0.0, "O": 0.88, "Hf": 0.01, "Ac": 0.03, "Eu": 0.07}, "lowest_empty_state_shares": {"Si": 0.0, "O": 0.14, "Hf": 0.86, "Ac": 0.0, "Eu": 0.0}, "threshold_shift_V": -0.381, "largest_force_left_eV_per_angstrom": 0.241, "dopants": {"Ac": {"effective_coordination_number": 6.14, "oxygen_bond_angstrom": 2.586, "share_of_its_oxygens_on_Si": 0.5, "share_of_its_oxygens_on_Hf": 0.62}, "Eu": {"effective_coordination_number": 5.53, "oxygen_bond_angstrom": 2.306, "share_of_its_oxygens_on_Si": 0.7, "share_of_its_oxygens_on_Hf": 0.2}}, "Si_O_Si_bridges": 39, "oxygens_on_one_Si": 18, "O_O_bonds": 0}, "structure_from_the_learned_potentials": {"cell_angstrom": [10.5, 10.5, 30.0], "elements": "Si O O O O O Si O O O O O Si Si O Si O O O Si O O O Si O Si Si Si O O Si Si O Si Si Si O O O Si Si O Si O O Si O O O O O Si O Si O O O O Si O Si O Si O O O O O O O O O O O O O O O Hf Hf O O O O O Hf Hf Hf Hf O O O O O O O Hf O Hf Hf O Hf O Hf Hf O O O O O Hf O O O O O O Hf O O O Hf O O Hf Hf O Hf O O Hf O Hf Hf O Hf O O O O O O Hf Hf O Ac Eu O O O Ac Ac O O Eu O O O Ac Ac O Ac O O", "tags": "11011111001111111000010010000111011000100000100000101010101000101110011111122212122121211121221121222221222111211212211212111112221221221112221111111111111111111111", "positions_angstrom": [[10.345, 2.129, 11.824], [2.548, 5.342, 13.207], [5.498, 1.942, 7.864], [10.32, 9.606, 13.169], [6.273, 4.857, 11.325], [5.726, 8.24, 13.821], [2.67, 7.12, 9.393], [7.072, 3.633, 13.718], [8.62, 5.064, 6.764], [3.021, 6.167, 8.07], [8.693, 0.547, 14.775], [8.463, 5.816, 12.209], [1.606, 9.343, 16.396], [5.888, 4.305, 12.828], [10.499, 9.73, 16.57], [8.994, 10.456, 13.265], [5.13, 9.626, 11.618], [2.45, 4.68, 5.861], [6.457, 4.384, 8.093], [3.416, 8.642, 6.325], [3.221, 0.674, 7.504], [7.946, 5.928, 9.483], [1.993, 8.897, 7.121], [6.089, 3.212, 7.042], [9.921, 5.234, 14.289], [8.752, 9.887, 7.386], [2.376, 6.126, 6.555], [6.188, 8.374, 7.876], [5.011, 3.895, 6.038], [4.186, 0.749, 9.734], [2.04, 6.377, 12.075], [4.652, 9.655, 10.04], [9.232, 0.253, 6.086], [7.368, 6.03, 11.016], [9.894, 5.205, 12.68], [0.744, 7.982, 7.648], [3.233, 3.182, 7.856], [9.786, 8.64, 7.558], [1.123, 7.613, 9.179], [7.53, 5.58, 7.88], [8.826, 3.444, 6.665], [0.48, 1.343, 7.704], [0.002, 1.269, 6.144], [3.533, 9.895, 5.294], [2.726, 6.091, 10.626], [3.462, 3.5, 6.257], [7.404, 2.807, 6.194], [4.726, 8.61, 7.258], [8.807, 0.345, 8.705], [3.287, 2.171, 5.35], [7.548, 9.753, 12.802], [3.953, 1.818, 8.405], [0.437, 6.244, 11.989], [2.821, 0.724, 5.898], [9.124, 3.654, 18.798], [9.991, 2.781, 5.737], [4.768, 3.127, 12.799], [9.069, 2.975, 8.207], [6.3, 8.739, 12.391], [6.768, 6.92, 7.458], [9.789, 1.638, 8.764], [0.836, 6.633, 6.717], [1.359, 5.462, 19.406], [7.237, 9.408, 7.212], [3.502, 8.508, 9.745], [10.418, 1.884, 10.217], [10.162, 3.717, 12.092], [3.229, 7.18, 5.644], [1.272, 0.677, 5.383], [6.772, 7.498, 11.44], [2.597, 7.838, 12.545], [5.99, 9.013, 9.349], [9.019, 5.3, 20.948], [10.45, 5.965, 18.724], [0.533, 1.502, 19.912], [10.065, 5.368, 24.656], [2.008, 5.373, 24.695], [7.576, 3.625, 22.887], [6.001, 2.615, 17.727], [0.86, 0.118, 24.276], [6.276, 5.682, 20.334], [10.102, 3.617, 22.699], [2.009, 8.867, 24.696], [5.408, 0.939, 18.702], [4.809, 5.379, 24.637], [9.637, 0.114, 20.353], [3.44, 8.872, 23.161], [9.991, 3.27, 20.502], [4.268, 5.574, 17.427], [3.559, 8.752, 21.089], [4.811, 1.879, 24.639], [1.469, 6.736, 20.436], [10.102, 7.119, 22.699], [4.85, 7.124, 22.679], [0.313, 8.93, 19.629], [0.408, 2.31, 16.655], [8.693, 5.375, 23.183], [1.899, 8.144, 17.494], [8.692, 1.875, 23.183], [0.86, 7.12, 24.278], [7.578, 7.127, 22.888], [6.101, 0.127, 24.271], [4.809, 8.876, 24.635], [2.248, 8.424, 19.458], [0.861, 3.619, 24.278], [2.322, 0.119, 22.878], [4.85, 3.622, 22.683], [3.58, 0.741, 13.88], [2.561, 0.104, 16.673], [3.819, 5.454, 21.021], [6.102, 3.626, 24.27], [8.73, 1.773, 21.076], [5.838, 9.006, 19.91], [7.249, 5.377, 24.7], [3.964, 1.996, 20.912], [2.324, 3.622, 22.881], [10.065, 8.875, 24.655], [8.9, 8.562, 17.602], [4.292, 3.745, 18.574], [2.011, 1.868, 24.695], [6.464, 4.961, 17.4], [6.102, 7.127, 24.268], [5.036, 7.084, 16.253], [8.301, 7.214, 19.018], [5.087, 7.222, 20.618], [7.762, 5.085, 19.06], [4.819, 2.372, 16.119], [3.441, 1.872, 23.164], [7.252, 1.878, 24.705], [7.574, 0.128, 22.889], [4.94, 3.837, 20.565], [7.249, 8.878, 24.701], [3.44, 5.374, 23.163], [9.362, 1.123, 16.625], [2.321, 7.122, 22.876], [8.692, 8.878, 23.182], [8.798, 8.862, 21.105], [2.338, 5.387, 18.153], [8.914, 0.083, 18.441], [4.849, 0.125, 22.682], [10.069, 1.869, 24.652], [10.1, 0.115, 22.696], [9.811, 7.195, 20.512], [4.662, 0.08, 20.475], [4.077, 7.268, 18.814], [2.288, 1.981, 18.27], [3.81, 6.922, 14.302], [1.337, 4.007, 20.071], [6.655, 3.347, 19.616], [1.192, 1.62, 12.571], [6.147, 1.524, 14.254], [7.242, 6.453, 15.106], [7.265, 8.906, 16.676], [5.431, 5.587, 13.713], [1.99, 9.901, 13.139], [7.559, 2.008, 16.66], [9.278, 7.108, 16.32], [9.029, 1.314, 12.341], [0.669, 5.74, 16.247], [5.047, 9.279, 17.359], [3.198, 5.208, 15.809], [2.768, 2.903, 14.027], [3.108, 10.251, 19.214], [2.047, 8.588, 15.022]]}, "structure_after_r2SCAN": {"cell_angstrom": [10.5, 10.5, 30.0], "elements": "Si O O O O O Si O O O O O Si Si O Si O O O Si O O O Si O Si Si Si O O Si Si O Si Si Si O O O Si Si O Si O O Si O O O O O Si O Si O O O O Si O Si O Si O O O O O O O O O O O O O O O Hf Hf O O O O O Hf Hf Hf Hf O O O O O O O Hf O Hf Hf O Hf O Hf Hf O O O O O Hf O O O O O O Hf O O O Hf O O Hf Hf O Hf O O Hf O Hf Hf O Hf O O O O O O Hf Hf O Ac Eu O O O Ac Ac O O Eu O O O Ac Ac O Ac O O", "tags": "11011111001111111000010010000111011000100000100000101010101000101110011111122212122121211121221121222221222111211212211212111112221221221112221111111111111111111111", "positions_angstrom": [[10.28, 2.083, 11.818], [2.319, 5.278, 13.194], [5.498, 1.942, 7.864], [10.233, 9.538, 13.074], [6.24, 4.702, 11.166], [5.701, 8.092, 13.748], [2.656, 7.095, 9.403], [6.958, 3.642, 13.673], [8.62, 5.064, 6.764], [3.021, 6.167, 8.07], [8.544, 0.439, 14.672], [8.324, 5.772, 12.173], [1.318, 9.275, 16.328], [5.775, 4.15, 12.654], [10.202, 9.557, 16.514], [8.9, 10.371, 13.17], [5.064, 9.565, 11.608], [2.45, 4.68, 5.861], [6.457, 4.384, 8.093], [3.416, 8.642, 6.325], [3.221, 0.674, 7.504], [7.959, 5.903, 9.458], [1.993, 8.897, 7.121], [6.089, 3.212, 7.042], [9.729, 5.195, 14.211], [8.752, 9.887, 7.386], [2.376, 6.126, 6.555], [6.188, 8.374, 7.876], [5.011, 3.895, 6.038], [4.162, 0.747, 9.731], [1.896, 6.304, 12.021], [4.619, 9.647, 10.033], [9.232, 0.253, 6.086], [7.273, 5.95, 10.948], [9.766, 5.153, 12.601], [0.744, 7.982, 7.648], [3.233, 3.182, 7.856], [9.786, 8.64, 7.558], [1.114, 7.604, 9.175], [7.53, 5.58, 7.88], [8.826, 3.444, 6.665], [0.48, 1.343, 7.704], [0.002, 1.269, 6.144], [3.533, 9.895, 5.294], [2.664, 6.028, 10.605], [3.462, 3.5, 6.257], [7.404, 2.807, 6.194], [4.726, 8.61, 7.258], [8.807, 0.345, 8.705], [3.287, 2.171, 5.35], [7.488, 9.653, 12.651], [3.953, 1.818, 8.405], [0.295, 6.183, 11.872], [2.821, 0.724, 5.898], [8.817, 3.5, 18.761], [9.991, 2.781, 5.737], [4.71, 2.938, 12.635], [9.069, 2.975, 8.207], [6.238, 8.629, 12.33], [6.768, 6.92, 7.458], [9.789, 1.638, 8.764], [0.836, 6.633, 6.717], [1.044, 5.347, 19.195], [7.237, 9.408, 7.212], [3.488, 8.48, 9.732], [10.43, 1.855, 10.21], [10.032, 3.669, 12.032], [3.229, 7.18, 5.644], [1.272, 0.677, 5.383], [6.616, 7.399, 11.313], [2.463, 7.763, 12.473], [5.968, 9.042, 9.332], [8.735, 5.177, 20.862], [10.142, 5.889, 18.547], [0.287, 1.385, 19.928], [9.789, 5.23, 24.547], [1.732, 5.236, 24.586], [7.3, 3.488, 22.778], [5.752, 2.514, 17.636], [0.584, -0.019, 24.167], [5.961, 5.555, 20.206], [9.826, 3.48, 22.59], [1.733, 8.73, 24.586], [5.056, 0.861, 18.603], [4.533, 5.242, 24.528], [9.396, -0.022, 20.29], [3.164, 8.735, 23.052], [9.729, 3.122, 20.416], [4.056, 5.458, 17.36], [3.272, 8.613, 21.005], [4.535, 1.742, 24.53], [1.175, 6.566, 20.293], [9.826, 6.982, 22.59], [4.574, 6.987, 22.569], [0.073, 8.802, 19.614], [0.111, 2.092, 16.64], [8.417, 5.238, 23.074], [1.672, 8.095, 17.43], [8.416, 1.738, 23.074], [0.584, 6.983, 24.168], [7.302, 6.99, 22.778], [5.825, -0.01, 24.162], [4.533, 8.739, 24.526], [1.986, 8.282, 19.402], [0.585, 3.482, 24.169], [2.046, -0.018, 22.768], [4.574, 3.485, 22.573], [3.605, 0.605, 13.905], [2.266, 0.044, 16.534], [3.544, 5.323, 20.952], [5.826, 3.489, 24.161], [8.463, 1.634, 21.0], [5.535, 8.902, 19.85], [6.973, 5.24, 24.591], [3.668, 1.873, 20.837], [2.048, 3.485, 22.771], [9.789, 8.738, 24.546], [8.54, 8.447, 17.521], [4.028, 3.65, 18.505], [1.735, 1.731, 24.586], [6.245, 4.754, 17.326], [5.826, 6.99, 24.158], [4.89, 6.936, 16.241], [7.994, 7.087, 18.955], [4.814, 7.112, 20.514], [7.492, 4.951, 19.0], [4.612, 2.383, 16.007], [3.165, 1.735, 23.054], [6.976, 1.741, 24.596], [7.298, -0.009, 22.78], [4.655, 3.718, 20.466], [6.973, 8.741, 24.592], [3.164, 5.237, 23.054], [9.082, 0.954, 16.57], [2.045, 6.985, 22.767], [8.416, 8.741, 23.072], [8.535, 8.728, 21.022], [2.058, 5.309, 17.961], [8.706, -0.043, 18.407], [4.573, -0.012, 22.573], [9.793, 1.732, 24.542], [9.824, -0.022, 22.587], [9.538, 7.068, 20.388], [4.354, -0.024, 20.346], [3.79, 7.125, 18.752], [2.013, 1.895, 18.224], [3.761, 6.845, 14.224], [1.023, 3.892, 19.869], [6.372, 3.216, 19.555], [1.111, 1.6, 12.602], [6.042, 1.346, 14.178], [7.192, 5.893, 14.928], [6.992, 9.097, 16.672], [5.213, 5.448, 13.449], [1.939, 9.866, 13.092], [7.289, 1.871, 16.573], [8.906, 7.018, 16.228], [8.953, 1.25, 12.267], [0.608, 6.08, 15.985], [4.713, 9.191, 17.224], [3.082, 5.086, 15.704], [2.768, 2.868, 14.09], [2.795, 10.123, 19.137], [1.755, 8.439, 14.985]]}, "run_times": ["melt and quench of 2 cells with the learned potential PET-MAD, 64 runs (164 atoms): 3,180 to 7,196 s each on 4 vCPUs (AMD EPYC).", "r²SCAN relaxation in VASP, 128 runs (164 atoms): 1,221 to 12,076 s each on 16 vCPUs (AMD EPYC, Intel Xeon).", "HSE06 single point in VASP, 4 runs (164 atoms): 1,514 to 2,201 s each on 16 vCPUs (AMD EPYC)."]}